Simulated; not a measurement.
{"material": "amorphous Pb₂₈Bi₂₄Ti₁₃Te₃₅ oxide", "family": "optical oxide films and glasses", "design": {"base": "Te", "second": "Ti", "second_percent": 13, "third": "Pb", "third_percent": 28, "fourth": "Bi", "fourth_percent": 24}, "nominal_atomic_percent": {"Bi": 9.23, "O": 61.54, "Pb": 10.77, "Te": 13.46, "Ti": 5.0}, "method": "One cell of this glass, which learned potentials quenched from the melt and DFT then relaxed. One cell's values scatter about the glass's. Springs kept the hot anions from pairing. So fast a quench leaves more disorder than a real glass has, and the composition may really crystallise or unmix. VASP then calculated the cells in r²SCAN+rVV10 at one k-point, without spin. A cell counts as relaxed if no force is over 0.15 eV/Å. A learned potential proposes how the ions follow a strain or a field, and directions in which it slides are pinned. That can leave one cell's modulus a fifth too high. The moduli are Voigt's averages, an upper bound. Neighbours are counted within 1.32 times the cation's usual distance to its three nearest anions, and their means are over the cations. The mean bond length averages each kind of bond's median. The formation energy is from the elements' crystals and molecules, whose runs had their own cutoff and k-meshes, with no correction. The electrons' responses are plain r²SCAN's. ε∞ and the Born charges are from our DFT code, by perturbation theory on a 3×3×3 mesh, and the ions' part of κ from its r²SCAN+rVV10 forces at one k-point. For the charges and the ions' part, our DFT code first relaxed each cell's atoms and volume again, in r²SCAN+rVV10. ε∞, the other values and any relaxed structure shown are of the cells as VASP had relaxed them. The spectrum is VASP's, of independent electrons on a 2×2×2 mesh, with the empty bands raised by HSE06's shift. Tauc's line is fitted where α is 30,000 to 200,000 per cm, and no gap is given where it ends well below the cells' lowest transitions. The index is at 633 nm, from our DFT code's ε∞, with that spectrum's dispersion.", "check_against_measurements": {"summary": "Against measurements on dense films and bulk glasses of oxides and oxynitrides, this method's mean error, and its root-mean-square error in a change, were: density 1% low and 5% (45 cases); Young's modulus 18% low and 21% (29 cases); index 1% high and 3% (34 cases); dielectric constant κ 3% low and 37% (76 cases); Tauc gap 13% low and 23% (31 cases, and 1 with no value). Over amorphous materials of all sorts, they were 1% high and 2% for 50 bond lengths, and 1% high and 13% for 53 coordination numbers. No formation energy or thermal conductivity was compared. Those cases had ε∞, the Born charges and the forces from VASP, so the index and κ with our DFT code's haven't been compared with measurements.", "properties": {"density": {"bar": "met", "least_change_taken_as_resolved": "12%"}, "Young's modulus": {"bar": "missed, with an error in a change of 21% (23% among films), against a bar of 11% and 64% for predicting no change", "least_change_taken_as_resolved": "26%"}, "refractive index": {"bar": "missed, with an error in a change of 4.1% among films, against a bar of 3.5% and 19% for predicting no change", "least_change_taken_as_resolved": "7%"}, "dielectric constant κ": {"bar": "missed, with an error in a change of 37% (45% among films), against a bar of 15% and 90% for predicting no change", "least_change_taken_as_resolved": "57%"}, "Tauc gap": {"bar": "missed, with an error in a change of 23%, against a bar of 9% and 39% for predicting no change", "least_change_taken_as_resolved": "26%"}, "mean bond length": {"bar": "missed, with an error in a change of 2.7% among films, against a bar of 2% and 22% for predicting no change", "least_change_taken_as_resolved": "4%"}, "mean coordination number": {"bar": "missed, with an error in a change of 13% (15% among films), against a bar of 10% and 69% for predicting no change", "least_change_taken_as_resolved": "17%"}}}, "atoms_in_the_cell": {"Bi": 8, "O": 59, "Pb": 11, "Te": 13, "Ti": 5}, "density_g_per_cm3": 6.818, "youngs_modulus_gpa": null, "mean_coordination": 5.081, "mean_bond_length_angstrom": 2.205, "formation_energy_ev_per_atom": -1.561, "static_dielectric_constant": 32.031, "refractive_index": 2.268, "tauc_gap_ev": 3.351, "bulk_modulus_gpa": null, "shear_modulus_gpa": null, "electronic_dielectric_constant": 4.809, "hse06_gap_between_levels_at_gamma_ev": 3.616, "failures": [], "structure_from_the_learned_potential": {"cubic_cell_side_angstrom": 11.832, "positions_angstrom": {"Bi": [[5.484, 9.116, 7.028], [5.009, 0.096, 0.635], [4.739, 3.617, 0.185], [5.463, 5.205, 7.577], [8.317, 7.312, 8.186], [2.64, 6.488, 1.393], [9.003, 0.736, 11.682], [0.078, 8.964, 3.749]], "O": [[4.176, 3.784, 4.749], [3.629, 6.373, 8.625], [7.201, 2.735, 6.998], [10.778, 10.756, 4.395], [4.973, 1.947, 1.629], [0.04, 8.933, 6.054], [10.382, 8.813, 8.438], [4.763, 9.719, 4.701], [2.964, 3.577, 9.324], [7.555, 9.295, 3.686], [0.109, 5.01, 11.345], [2.648, 0.01, 2.079], [7.253, 7.259, 1.045], [5.803, 11.246, 6.605], [9.057, 7.849, 10.761], [10.121, 6.838, 6.489], [0.869, 7.961, 0.903], [10.73, 11.489, 7.74], [3.0, 5.681, 11.123], [2.757, 8.667, 10.279], [11.744, 10.401, 2.053], [10.86, 6.117, 8.981], [3.11, 9.162, 2.039], [1.023, 1.566, 7.876], [4.802, 6.383, 5.807], [7.464, 9.535, 8.34], [10.371, 1.46, 4.764], [6.104, 4.087, 9.65], [1.784, 10.07, 4.286], [8.829, 4.286, 8.919], [6.884, 4.026, 0.422], [4.965, 9.714, 9.179], [4.493, 1.579, 10.737], [11.0, 3.476, 3.044], [9.804, 2.072, 7.478], [6.1, 7.017, 8.512], [9.465, 0.229, 2.121], [11.244, 0.365, 10.127], [3.158, 6.384, 3.788], [6.729, 9.191, 11.086], [2.026, 4.906, 7.133], [9.242, 4.657, 11.315], [7.534, 5.46, 6.926], [1.182, 2.536, 4.92], [3.929, 0.392, 4.514], [5.248, 10.824, 2.586], [11.202, 9.548, 11.124], [4.172, 4.758, 2.049], [1.125, 5.115, 2.05], [2.002, 2.955, 0.488], [10.049, 7.604, 1.264], [7.106, 11.778, 0.243], [7.68, 8.225, 6.221], [0.909, 10.133, 8.866], [7.787, 2.022, 10.287], [8.902, 10.901, 10.224], [11.288, 3.093, 9.547], [3.037, 9.552, 7.384], [7.987, 6.491, 3.893]], "Pb": [[1.578, 10.166, 0.475], [9.113, 0.206, 6.295], [5.868, 1.837, 8.831], [2.204, 1.694, 10.358], [1.118, 10.948, 6.427], [2.624, 6.877, 6.055], [8.453, 5.38, 1.729], [2.683, 2.817, 6.714], [3.09, 2.215, 3.052], [5.635, 8.478, 2.825], [4.801, 7.412, 10.448]], "Te": [[8.685, 3.855, 7.033], [2.966, 10.164, 9.18], [11.249, 3.171, 4.856], [6.984, 10.602, 9.823], [8.343, 8.676, 0.461], [11.508, 7.603, 7.484], [11.194, 7.669, 11.514], [8.667, 8.057, 4.605], [5.668, 11.461, 4.653], [4.776, 5.345, 3.923], [11.106, 0.207, 2.975], [2.181, 5.314, 9.291], [0.349, 3.782, 0.967]], "Ti": [[11.231, 1.489, 8.572], [3.234, 10.556, 3.177], [10.551, 4.681, 9.972], [7.667, 3.815, 10.563], [11.02, 10.486, 9.36]]}}, "structure_relaxed_by_dft": {"cubic_cell_side_angstrom": 11.827, "positions_angstrom": {"Bi": [[5.4, 8.978, 6.997], [4.962, 0.135, 0.603], [4.735, 3.664, 0.206], [5.383, 5.196, 7.557], [8.313, 7.353, 8.197], [2.625, 6.662, 1.375], [8.991, 0.69, 11.609], [0.009, 8.984, 3.758]], "O": [[3.982, 3.987, 4.825], [3.58, 6.304, 8.631], [7.707, 2.47, 6.897], [10.824, 10.887, 4.373], [4.897, 1.987, 1.606], [0.0, 8.937, 6.039], [10.286, 8.835, 8.374], [4.824, 9.629, 4.712], [2.93, 3.568, 9.481], [7.534, 9.333, 3.656], [0.03, 5.068, 11.406], [2.492, 0.089, 2.116], [7.27, 7.138, 0.915], [5.663, 11.185, 6.671], [9.023, 7.789, 10.625], [10.112, 6.844, 6.476], [0.864, 8.042, 0.85], [10.679, 11.602, 7.777], [2.938, 5.69, 11.158], [2.639, 8.612, 10.274], [11.672, 10.372, 2.014], [10.824, 6.099, 8.961], [3.071, 9.259, 1.959], [1.317, 1.375, 8.259], [4.734, 6.503, 5.872], [7.402, 9.445, 8.333], [10.323, 1.723, 4.44], [6.136, 4.108, 9.565], [1.772, 10.018, 4.272], [8.928, 4.158, 8.839], [6.875, 4.002, 0.36], [4.876, 9.606, 9.215], [4.532, 1.596, 10.693], [0.457, 3.166, 3.227], [10.531, 2.271, 7.052], [6.083, 6.968, 8.502], [9.471, 0.255, 2.053], [11.156, 0.373, 10.163], [3.221, 6.57, 3.741], [6.706, 9.136, 11.047], [1.97, 4.724, 7.213], [9.211, 4.646, 11.246], [7.479, 5.313, 6.867], [1.215, 1.963, 5.442], [3.819, 0.277, 4.608], [5.16, 10.9, 2.617], [11.107, 9.567, 11.123], [4.167, 4.812, 2.077], [0.956, 5.528, 2.104], [1.735, 3.104, 0.783], [10.056, 7.51, 1.118], [7.041, 11.714, 0.131], [7.582, 8.146, 6.168], [0.819, 10.094, 8.858], [7.776, 2.004, 10.221], [8.841, 10.838, 10.164], [11.402, 3.051, 9.615], [2.955, 9.384, 7.381], [7.985, 6.53, 3.808]], "Pb": [[1.515, 10.24, 0.425], [9.166, 0.501, 6.163], [5.846, 1.841, 8.832], [2.083, 1.752, 10.591], [1.156, 10.949, 6.385], [2.502, 6.713, 6.059], [8.439, 5.349, 1.667], [2.834, 2.698, 6.941], [2.946, 2.294, 3.115], [5.591, 8.591, 2.745], [4.79, 7.419, 10.431]], "Te": [[8.825, 3.961, 6.943], [2.888, 10.075, 9.147], [11.585, 3.044, 5.001], [6.926, 10.546, 9.786], [8.347, 8.572, 0.358], [11.466, 7.641, 7.481], [11.25, 7.685, 11.422], [8.606, 8.085, 4.58], [5.58, 11.423, 4.749], [4.736, 5.423, 3.916], [11.131, 0.232, 2.866], [2.139, 5.287, 9.374], [0.182, 4.037, 1.267]], "Ti": [[11.401, 1.501, 8.555], [3.159, 10.642, 3.147], [10.61, 4.662, 9.989], [7.683, 3.799, 10.486], [10.931, 10.521, 9.333]]}}, "notes_on_the_results": {"why_null": "Values of youngs_modulus_gpa, bulk_modulus_gpa and shear_modulus_gpa that aren't known to be sound are left out."}, "run_times": ["r²SCAN response to a field in our DFT code, 8 runs (96 to 104 atoms): 37 to 46 s each on one H100.", "r²SCAN+rVV10 relaxation in our DFT code, 4 runs (96 to 104 atoms): 80 to 553 s each on 8 vCPUs (AMD EPYC, Intel Xeon).", "r²SCAN+rVV10 force constants in our DFT code, along moves proposed by the learned potential PET-MAD-S 1.6, 4 runs (96 to 104 atoms): 171 to 656 s each on 8 vCPUs (AMD EPYC, Intel Xeon)."]}